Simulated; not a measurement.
{"material": "amorphous Al₀.₉Si₀.₁O₀.₃₄N₀.₈ on GaN", "family": "amorphous insulators on GaN and silicon carbide", "design": {"channel": "GaN", "host": "Al", "guest": "Si", "share": 0.1, "nitrogen": 0.7}, "what": "one periodic stack of amorphous Al₀.₉Si₀.₁O₀.₃₄N₀.₈ and GaN(0001), with two interfaces", "formula": "Al63Ga120H18N181O26Si7", "method": "Quenched from the melt with the learned potential PET-MAD, and partly relaxed in r²SCAN with the channel's inner planes held. The barriers use this stack's line-up, HSE06 edges for the channel, and dielectric-dependent PBE0 edges for the vibrating glass. The channel is two mirrored halves, whose backs are capped with hydrogen and face each other across a gap.", "check_against_measurements": {"summary": "Barriers for holes were compared with 18 photoemission values from three groups, mostly of simple oxides on GaN. A change of insulator within one group's values was 0.63 eV off, against 1.03 eV for predicting no change, but among the metal oxides alone it was hardly better than predicting no change. Barriers for electrons failed the same check (1.6 eV off, no better than no change), and oxynitrides, the interface's own dipole and the other properties are unchecked.", "properties": {"barrier for holes": {"bar": "missed, with an error in a change of 0.63 eV, where 0.5 was allowed and predicting no change gives 1.03", "least_change_taken_as_resolved": "0.65 eV"}}, "failed": {"barrier for electrons": "an error in a change of 1.63 eV, against a bar of 0.50 and 1.60 for predicting no change"}}, "known_limit": "Against 12 measured cases on GaN and SiC, ten of this method's conduction edges were within about 0.8 eV, as often high as low. MgO's was about 3 eV too low, and that of an oxide of Al and Ti 1.5 eV too high. So a change in the barrier for electrons between insulators was no better than predicting none.", "caveats": ["By our own rule, a cell is partly crystallised if its cations' strongest Bragg peak is over half a perfect crystal's. Glassy ones have 0.15 to 0.4 of it, and some lie between.", "The hybrid's gaps of these glasses can miss those of real films by about 2 eV either way. Silica's is 9.9 eV against a measured 8.9 (Afanas'ev and Stesmans, 2000), and MgO's barriers on GaN are 2.3 eV for holes and 0.1 for electrons, against a measured 1.2 and 2.8 (Supardan and colleagues, 2019)."], "quench_ps": 13.8, "partly_crystallised": false, "strongest_bragg_peak_of_the_cations": 0.289, "barriers_ev": {"electrons": 1.011, "holes": 0.36}, "r2scan_gap_at_one_k_point_ev": 0.097, "largest_force_left_ev_angstrom": 0.065, "structure_from_learned_potential": {"lattice_angstrom": [[9.567, 5.524, 0.0], [-9.567, 5.524, 0.0], [0.0, 0.0, 47.909]], "sites_fractional": [["Ga", 0.0028, 0.5056, 0.5847], ["Ga", 0.1715, 0.8358, 0.5831], ["Ga", 0.0019, 0.0091, 0.5849], ["Ga", 0.1682, 0.3375, 0.5842], ["Ga", 0.3386, 0.6735, 0.5821], ["Ga", 0.3342, 0.1718, 0.5848], ["Ga", 0.5063, 0.5087, 0.5831], ["Ga", 0.6705, 0.8449, 0.5865], ["Ga", 0.5047, 0.0114, 0.5853], ["Ga", 0.6724, 0.3434, 0.5842], ["Ga", 0.8397, 0.6751, 0.5875], ["Ga", 0.8374, 0.1762, 0.5848], ["N", 0.1706, 0.6691, 0.5712], ["N", 0.3359, 0.0057, 0.572], ["N", 0.1696, 0.1722, 0.5713], ["N", 0.3384, 0.5062, 0.572], ["N", 0.5036, 0.8421, 0.5723], ["N", 0.5024, 0.3397, 0.5722], ["N", 0.6731, 0.6768, 0.5734], ["N", 0.8342, 0.007, 0.5719], ["N", 0.6699, 0.1748, 0.5716], ["N", 0.8383, 0.5108, 0.5719], ["N", 0.0042, 0.8397, 0.5731], ["N", 0.0037, 0.3396, 0.5711], ["Ga", 0.1663, 0.6662, 0.5303], ["Ga", 0.334, 0.0009, 0.5309], ["Ga", 0.1668, 0.1669, 0.5308], ["Ga", 0.3335, 0.5, 0.5305], ["Ga", 0.5014, 0.8352, 0.531], ["Ga", 0.5003, 0.3336, 0.5309], ["Ga", 0.6687, 0.6688, 0.5315], ["Ga", 0.8334, 0.001, 0.5312], ["Ga", 0.6674, 0.1676, 0.5309], ["Ga", 0.8342, 0.5017, 0.5312], ["Ga", 0.9998, 0.8338, 0.5315], ["Ga", 0.0, 0.3337, 0.5308], ["N", 0.0, 0.5, 0.5181], ["N", 0.1667, 0.8333, 0.5181], ["N", 0.0, 0.0, 0.5181], ["N", 0.1667, 0.3333, 0.5181], ["N", 0.3333, 0.6667, 0.5181], ["N", 0.3333, 0.1667, 0.5181], ["N", 0.5, 0.5, 0.5181], ["N", 0.6667, 0.8333, 0.5181], ["N", 0.5, 0.0, 0.5181], ["N", 0.6667, 0.3333, 0.5181], ["N", 0.8333, 0.6667, 0.5181], ["N", 0.8333, 0.1667, 0.5181], ["Ga", 0.0, 0.5, 0.4772], ["Ga", 0.1667, 0.8333, 0.4772], ["Ga", 0.0, 0.0, 0.4772], ["Ga", 0.1667, 0.3333, 0.4772], ["Ga", 0.3333, 0.6667, 0.4772], ["Ga", 0.3333, 0.1667, 0.4772], ["Ga", 0.5, 0.5, 0.4772], ["Ga", 0.6667, 0.8333, 0.4772], ["Ga", 0.5, 0.0, 0.4772], ["Ga", 0.6667, 0.3333, 0.4772], ["Ga", 0.8333, 0.6667, 0.4772], ["Ga", 0.8333, 0.1667, 0.4772], ["N", 0.1667, 0.6667, 0.4639], ["N", 0.3333, 1.0, 0.4639], ["N", 0.1667, 0.1667, 0.4639], ["N", 0.3333, 0.5, 0.4639], ["N", 0.5, 0.8333, 0.4639], ["N", 0.5, 0.3333, 0.4639], ["N", 0.6667, 0.6667, 0.4639], ["N", 0.8333, 1.0, 0.4639], ["N", 0.6667, 0.1667, 0.4639], ["N", 0.8333, 0.5, 0.4639], ["N", 0.0, 0.8333, 0.4639], ["N", 1.0, 0.3333, 0.4639], ["Ga", 0.1667, 0.6667, 0.423], ["Ga", 0.3333, 1.0, 0.423], ["Ga", 0.1667, 0.1667, 0.423], ["Ga", 0.3333, 0.5, 0.423], ["Ga", 0.5, 0.8333, 0.423], ["Ga", 0.5, 0.3333, 0.423], ["Ga", 0.6667, 0.6667, 0.423], ["Ga", 0.8333, 1.0, 0.423], ["Ga", 0.6667, 0.1667, 0.423], ["Ga", 0.8333, 0.5, 0.423], ["Ga", 0.0, 0.8333, 0.423], ["Ga", 1.0, 0.3333, 0.423], ["N", 0.0, 0.5, 0.4097], ["N", 0.1667, 0.8333, 0.4097], ["N", 0.0, 0.0, 0.4097], ["N", 0.1667, 0.3333, 0.4097], ["N", 0.3333, 0.6667, 0.4097], ["N", 0.3333, 0.1667, 0.4097], ["N", 0.5, 0.5, 0.4097], ["N", 0.6667, 0.8333, 0.4097], ["N", 0.5, 0.0, 0.4097], ["N", 0.6667, 0.3333, 0.4097], ["N", 0.8333, 0.6667, 0.4097], ["N", 0.8333, 0.1667, 0.4097], ["Ga", 0.0, 0.5, 0.3688], ["Ga", 0.1667, 0.8333, 0.3688], ["Ga", 0.0, 0.0, 0.3688], ["Ga", 0.1667, 0.3333, 0.3688], ["Ga", 0.3333, 0.6667, 0.3688], ["Ga", 0.3333, 0.1667, 0.3688], ["Ga", 0.5, 0.5, 0.3688], ["Ga", 0.6667, 0.8333, 0.3688], ["Ga", 0.5, 0.0, 0.3688], ["Ga", 0.6667, 0.3333, 0.3688], ["Ga", 0.8333, 0.6667, 0.3688], ["Ga", 0.8333, 0.1667, 0.3688], ["N", 0.1667, 0.6667, 0.3554], ["N", 0.3333, 1.0, 0.3554], ["N", 0.1667, 0.1667, 0.3554], ["N", 0.3333, 0.5, 0.3554], ["N", 0.5, 0.8333, 0.3554], ["N", 0.5, 0.3333, 0.3554], ["N", 0.6667, 0.6667, 0.3554], ["N", 0.8333, 1.0, 0.3554], ["N", 0.6667, 0.1667, 0.3554], ["N", 0.8333, 0.5, 0.3554], ["N", 0.0, 0.8333, 0.3554], ["N", 1.0, 0.3333, 0.3554], ["H", 0.3333, 1.0, 0.3342], ["H", 0.1667, 0.1667, 0.3342], ["H", 0.3333, 0.5, 0.3342], ["H", 0.5, 0.8333, 0.3342], ["H", 0.6667, 0.6667, 0.3342], ["H", 0.6667, 0.1667, 0.3342], ["H", 0.8333, 0.5, 0.3342], ["H", 0.0, 0.8333, 0.3342], ["H", 1.0, 0.3333, 0.3342], ["Ga", 0.0052, 0.4908, 0.9954], ["Ga", 0.1651, 0.8252, 0.0013], ["Ga", 0.0041, 0.0017, 0.9993], ["Ga", 0.1706, 0.3307, 0.0008], ["Ga", 0.3348, 0.6616, 0.0072], ["Ga", 0.3363, 0.1522, 0.0009], ["Ga", 0.5067, 0.4888, 0.9976], ["Ga", 0.6716, 0.8204, 0.9991], ["Ga", 0.5078, 0.9879, 0.9984], ["Ga", 0.6739, 0.3268, 0.0067], ["Ga", 0.8383, 0.662, 0.9972], ["Ga", 0.8333, 0.1608, 0.9965], ["N", 0.1656, 0.6579, 0.0138], ["N", 0.3385, 0.9875, 0.0135], ["N", 0.1751, 0.1663, 0.0135], ["N", 0.341, 0.4955, 0.0123], ["N", 0.5058, 0.8245, 0.0138], ["N", 0.5028, 0.3238, 0.0134], ["N", 0.6688, 0.6527, 0.0132], ["N", 0.8324, 0.9957, 0.0127], ["N", 0.6665, 0.1565, 0.0138], ["N", 0.8412, 0.4959, 0.0122], ["N", 0.0017, 0.8309, 0.0134], ["N", 0.0028, 0.3273, 0.0125], ["Ga", 0.1645, 0.6653, 0.0549], ["Ga", 0.3342, 0.9981, 0.0542], ["Ga", 0.1668, 0.1658, 0.0542], ["Ga", 0.3345, 0.4976, 0.0548], ["Ga", 0.5028, 0.8343, 0.0549], ["Ga", 0.4992, 0.3326, 0.0548], ["Ga", 0.6674, 0.665, 0.0536], ["Ga", 0.8334, 0.0, 0.0533], ["Ga", 0.667, 0.1635, 0.0548], ["Ga", 0.8366, 0.5024, 0.054], ["Ga", 0.9995, 0.8333, 0.0539], ["Ga", 0.9993, 0.3326, 0.0533], ["N", 0.0, 0.5, 0.0676], ["N", 0.1667, 0.8333, 0.0676], ["N", 0.0, 0.0, 0.0676], ["N", 0.1667, 0.3333, 0.0676], ["N", 0.3333, 0.6667, 0.0676], ["N", 0.3333, 0.1667, 0.0676], ["N", 0.5, 0.5, 0.0676], ["N", 0.6667, 0.8333, 0.0676], ["N", 0.5, 0.0, 0.0676], ["N", 0.6667, 0.3333, 0.0676], ["N", 0.8333, 0.6667, 0.0676], ["N", 0.8333, 0.1667, 0.0676], ["Ga", 0.0, 0.5, 0.1084], ["Ga", 0.1667, 0.8333, 0.1084], ["Ga", 0.0, 0.0, 0.1084], ["Ga", 0.1667, 0.3333, 0.1084], ["Ga", 0.3333, 0.6667, 0.1084], ["Ga", 0.3333, 0.1667, 0.1084], ["Ga", 0.5, 0.5, 0.1084], ["Ga", 0.6667, 0.8333, 0.1084], ["Ga", 0.5, 0.0, 0.1084], ["Ga", 0.6667, 0.3333, 0.1084], ["Ga", 0.8333, 0.6667, 0.1084], ["Ga", 0.8333, 0.1667, 0.1084], ["N", 0.1667, 0.6667, 0.1218], ["N", 0.3333, 1.0, 0.1218], ["N", 0.1667, 0.1667, 0.1218], ["N", 0.3333, 0.5, 0.1218], ["N", 0.5, 0.8333, 0.1218], ["N", 0.5, 0.3333, 0.1218], ["N", 0.6667, 0.6667, 0.1218], ["N", 0.8333, 1.0, 0.1218], ["N", 0.6667, 0.1667, 0.1218], ["N", 0.8333, 0.5, 0.1218], ["N", 0.0, 0.8333, 0.1218], ["N", 1.0, 0.3333, 0.1218], ["Ga", 0.1667, 0.6667, 0.1626], ["Ga", 0.3333, 1.0, 0.1626], ["Ga", 0.1667, 0.1667, 0.1626], ["Ga", 0.3333, 0.5, 0.1626], ["Ga", 0.5, 0.8333, 0.1626], ["Ga", 0.5, 0.3333, 0.1626], ["Ga", 0.6667, 0.6667, 0.1626], ["Ga", 0.8333, 1.0, 0.1626], ["Ga", 0.6667, 0.1667, 0.1626], ["Ga", 0.8333, 0.5, 0.1626], ["Ga", 0.0, 0.8333, 0.1626], ["Ga", 1.0, 0.3333, 0.1626], ["N", 0.0, 0.5, 0.176], ["N", 0.1667, 0.8333, 0.176], ["N", 0.0, 0.0, 0.176], ["N", 0.1667, 0.3333, 0.176], ["N", 0.3333, 0.6667, 0.176], ["N", 0.3333, 0.1667, 0.176], ["N", 0.5, 0.5, 0.176], ["N", 0.6667, 0.8333, 0.176], ["N", 0.5, 0.0, 0.176], ["N", 0.6667, 0.3333, 0.176], ["N", 0.8333, 0.6667, 0.176], ["N", 0.8333, 0.1667, 0.176], ["Ga", 0.0, 0.5, 0.2168], ["Ga", 0.1667, 0.8333, 0.2168], ["Ga", 0.0, 0.0, 0.2168], ["Ga", 0.1667, 0.3333, 0.2168], ["Ga", 0.3333, 0.6667, 0.2168], ["Ga", 0.3333, 0.1667, 0.2168], ["Ga", 0.5, 0.5, 0.2168], ["Ga", 0.6667, 0.8333, 0.2168], ["Ga", 0.5, 0.0, 0.2168], ["Ga", 0.6667, 0.3333, 0.2168], ["Ga", 0.8333, 0.6667, 0.2168], ["Ga", 0.8333, 0.1667, 0.2168], ["N", 0.1667, 0.6667, 0.2302], ["N", 0.3333, 1.0, 0.2302], ["N", 0.1667, 0.1667, 0.2302], ["N", 0.3333, 0.5, 0.2302], ["N", 0.5, 0.8333, 0.2302], ["N", 0.5, 0.3333, 0.2302], ["N", 0.6667, 0.6667, 0.2302], ["N", 0.8333, 1.0, 0.2302], ["N", 0.6667, 0.1667, 0.2302], ["N", 0.8333, 0.5, 0.2302], ["N", 0.0, 0.8333, 0.2302], ["N", 1.0, 0.3333, 0.2302], ["H", 0.3333, 1.0, 0.2515], ["H", 0.1667, 0.1667, 0.2515], ["H", 0.3333, 0.5, 0.2515], ["H", 0.5, 0.8333, 0.2515], ["H", 0.6667, 0.6667, 0.2515], ["H", 0.6667, 0.1667, 0.2515], ["H", 0.8333, 0.5, 0.2515], ["H", 0.0, 0.8333, 0.2515], ["H", 1.0, 0.3333, 0.2515], ["N", 0.5217, 0.897, 0.7301], ["N", 0.6782, 0.7934, 0.9603], ["N", 0.0018, 0.5014, 0.6249], ["N", 0.0238, 0.1773, 0.6777], ["Al", 0.8395, 0.3068, 0.8521], ["Al", 0.2058, 0.8096, 0.8919], ["Al", 0.7188, 0.4696, 0.807], ["N", 0.2538, 0.1744, 0.7701], ["Al", 0.6229, 0.9861, 0.8758], ["Al", 0.0227, 0.7223, 0.6451], ["Si", 0.6904, 0.253, 0.6893], ["Al", 0.8715, 0.0295, 0.9079], ["N", 0.8371, 0.8516, 0.9123], ["O", 0.3397, 0.9393, 0.9141], ["N", 0.0083, 0.8889, 0.7685], ["Al", 0.1625, 0.0445, 0.6405], ["N", 0.0171, 0.0783, 0.8753], ["O", 0.0037, 0.3661, 0.8337], ["Al", 0.7762, 0.731, 0.8398], ["O", 0.2306, 0.3864, 0.7273], ["N", 0.4273, 0.1066, 0.814], ["O", 0.1848, 0.8083, 0.6225], ["Al", 0.1828, 0.3393, 0.6921], ["Al", 0.341, 0.7384, 0.8448], ["Al", 0.6775, 0.6966, 0.6929], ["Al", 0.1241, 0.5276, 0.741], ["O", 0.148, 0.925, 0.7158], ["Al", 0.6743, 0.0334, 0.6409], ["O", 0.1807, 0.3388, 0.9597], ["N", 0.7056, 0.3041, 0.723], ["Al", 0.8383, 0.8591, 0.6409], ["N", 0.7385, 0.605, 0.7517], ["N", 0.5074, 0.964, 0.9582], ["Si", 0.1374, 0.2395, 0.893], ["O", 0.3469, 0.6766, 0.6266], ["Al", 0.3345, 0.3592, 0.7509], ["O", 0.788, 0.1253, 0.8562], ["Si", 0.4861, 0.3569, 0.69], ["O", 0.5087, 0.519, 0.6269], ["N", 0.7111, 0.8609, 0.7679], ["Al", 0.8652, 0.8832, 0.7468], ["N", 0.9159, 0.7406, 0.8615], ["Al", 0.4721, 0.5348, 0.8202], ["N", 0.1231, 0.4723, 0.7793], ["Al", 0.1843, 0.8245, 0.6919], ["O", 0.5363, 0.0791, 0.8684], ["N", 0.2603, 0.683, 0.7235], ["N", 0.3252, 0.9373, 0.7595], ["O", 0.1746, 0.8131, 0.9619], ["N", 0.8387, 0.1946, 0.6258], ["Al", 0.4923, 0.6649, 0.8843], ["N", 0.5037, 0.019, 0.6261], ["Al", 0.9822, 0.5992, 0.8736], ["O", 0.3891, 0.7594, 0.7762], ["O", 0.6632, 0.5922, 0.8163], ["Al", 0.8689, 0.8538, 0.9498], ["O", 0.4862, 0.3747, 0.7248], ["N", 0.6864, 0.0022, 0.9122], ["Al", 0.6468, 0.4057, 0.7439], ["Al", 0.6426, 0.6199, 0.9397], ["N", 0.8373, 0.3723, 0.6708], ["N", 0.3543, 0.8417, 0.6765], ["N", 0.824, 0.1996, 0.9588], ["N", 0.9015, 0.5787, 0.8009], ["N", 0.4356, 0.5258, 0.7745], ["N", 0.7754, 0.8881, 0.8329], ["Al", 0.5134, 0.6868, 0.6407], ["Al", 0.6733, 0.2207, 0.7903], ["N", 0.5005, 0.45, 0.957], ["N", 0.6668, 0.854, 0.6277], ["Al", 0.8675, 0.7165, 0.9005], ["O", 0.7002, 0.5534, 0.9084], ["N", 0.4937, 0.809, 0.867], ["N", 0.3403, 0.3407, 0.6759], ["Al", 0.6611, 0.1226, 0.9384], ["Al", 0.6661, 0.3827, 0.8956], ["O", 0.9976, 0.3939, 0.7188], ["N", 0.1077, 0.9031, 0.6641], ["N", 0.9573, 0.1184, 0.8043], ["Al", 0.3501, 0.4466, 0.9366], ["O", 0.1198, 0.9889, 0.8244], ["Al", 0.1801, 0.1559, 0.9492], ["Al", 0.505, 0.187, 0.6394], ["Al", 0.843, 0.2788, 0.739], ["Al", 0.3313, 0.6627, 0.6908], ["Al", 0.9314, 0.6915, 0.7687], ["N", 0.5974, 0.3375, 0.7801], ["N", 0.7354, 0.7057, 0.7287], ["Al", 0.31, 0.585, 0.7883], ["O", 0.0054, 0.2332, 0.9131], ["N", 0.4929, 0.2837, 0.8727], ["Al", 0.8665, 0.0677, 0.7003], ["N", 0.5343, 0.2408, 0.6766], ["N", 0.9978, 0.023, 0.6248], ["N", 0.6263, 0.0332, 0.7853], ["Al", 0.4719, 0.2782, 0.9439], ["Al", 0.0081, 0.4833, 0.6873], ["Al", 0.5201, 0.9569, 0.6959], ["N", 0.5782, 0.2299, 0.9221], ["N", 0.0116, 0.0222, 0.9599], ["Al", 0.0777, 0.0498, 0.7932], ["Al", 0.0163, 0.6593, 0.9456], ["N", 0.6812, 0.353, 0.6248], ["Si", 0.9722, 0.5024, 0.7808], ["Al", 0.0144, 0.9412, 0.6931], ["N", 0.1764, 0.3476, 0.6244], ["N", 0.6775, 0.0852, 0.6784], ["Al", 0.5756, 0.8451, 0.9381], ["N", 0.8289, 0.4229, 0.8763], ["Al", 0.757, 0.9648, 0.8007], ["Si", 0.3591, 0.8147, 0.7462], ["Al", 0.5372, 0.1997, 0.8445], ["Al", 0.9987, 0.2997, 0.7978], ["Al", 0.423, 0.9481, 0.7924], ["Si", 0.6623, 0.9786, 0.7523], ["N", 0.3298, 0.5824, 0.8257], ["N", 0.2681, 0.2622, 0.917], ["N", 0.8221, 0.863, 0.6787], ["N", 0.1826, 0.5019, 0.6752], ["Al", 0.1942, 0.9845, 0.7516], ["O", 0.3133, 0.8441, 0.8209], ["Al", 0.6115, 0.6637, 0.7625], ["Al", 0.2698, 0.9711, 0.8327], ["N", 0.1694, 0.6437, 0.8653], ["Al", 0.004, 0.1879, 0.6401], ["N", 0.8423, 0.6858, 0.6294], ["N", 0.0092, 0.5994, 0.7513], ["O", 0.5172, 0.5566, 0.8602], ["O", 0.5045, 0.6836, 0.6781], ["Al", 0.0591, 0.9387, 0.8623], ["N", 0.8588, 0.3178, 0.7779], ["O", 0.4024, 0.3501, 0.8232], ["N", 0.0292, 0.7023, 0.9077], ["Al", 0.9064, 0.0667, 0.8445], ["O", 0.7048, 0.2985, 0.8264], ["N", 0.2271, 0.3677, 0.8694], ["N", 0.7979, 0.099, 0.7334], ["N", 0.3375, 0.1816, 0.6257], ["Al", 0.3948, 0.3682, 0.8622], ["N", 0.2362, 0.9643, 0.87], ["O", 0.0455, 0.6577, 0.6784], ["Al", 0.6863, 0.5161, 0.6417], ["Al", 0.3358, 0.3463, 0.6386], ["O", 0.9656, 0.0078, 0.7216], ["N", 0.0311, 0.5048, 0.956], ["Al", 0.1751, 0.4792, 0.8507], ["Al", 0.1675, 0.5034, 0.6376], ["O", 0.6314, 0.5211, 0.6773], ["Al", 0.3362, 0.9584, 0.9505], ["Al", 0.4196, 0.1003, 0.8924], ["Si", 0.8431, 0.3558, 0.6362], ["N", 0.4728, 0.6346, 0.9218], ["Al", 0.4095, 0.2416, 0.7951], ["Al", 0.3491, 0.8514, 0.6385], ["N", 0.329, 0.1258, 0.9609], ["Al", 0.997, 0.3287, 0.9459], ["N", 0.8574, 0.6794, 0.9575]]}, "structure_after_r2scan": {"lattice_angstrom": [[9.567, 5.524, 0.0], [-9.567, 5.524, 0.0], [0.0, 0.0, 47.909]], "sites_fractional": [["Ga", 0.9993, 0.5035, 0.5855], ["Ga", 0.1678, 0.8346, 0.5836], ["Ga", 0.9987, 0.0082, 0.5859], ["Ga", 0.1652, 0.3369, 0.5849], ["Ga", 0.3358, 0.6724, 0.5828], ["Ga", 0.3306, 0.1704, 0.5853], ["Ga", 0.5032, 0.5079, 0.5837], ["Ga", 0.6664, 0.8428, 0.5871], ["Ga", 0.5016, 0.0099, 0.5859], ["Ga", 0.668, 0.3417, 0.5847], ["Ga", 0.8369, 0.6723, 0.5873], ["Ga", 0.8331, 0.1747, 0.5852], ["N", 0.1671, 0.6677, 0.5717], ["N", 0.3331, 0.0044, 0.5724], ["N", 0.1659, 0.171, 0.5718], ["N", 0.3349, 0.5047, 0.5723], ["N", 0.5007, 0.8413, 0.5727], ["N", 0.499, 0.3383, 0.5725], ["N", 0.6702, 0.6756, 0.5736], ["N", 0.8313, 0.0059, 0.5726], ["N", 0.6664, 0.1735, 0.572], ["N", 0.835, 0.5073, 0.5721], ["N", 0.0015, 0.8394, 0.5734], ["N", 0.0001, 0.3377, 0.5716], ["Ga", 0.1659, 0.666, 0.5306], ["Ga", 0.3338, 0.0008, 0.5312], ["Ga", 0.1664, 0.1669, 0.5311], ["Ga", 0.3331, 0.4998, 0.5307], ["Ga", 0.5011, 0.8351, 0.5312], ["Ga", 0.4999, 0.3335, 0.531], ["Ga", 0.6682, 0.6686, 0.5316], ["Ga", 0.833, 0.0007, 0.5315], ["Ga", 0.6668, 0.1674, 0.5311], ["Ga", 0.8338, 0.5013, 0.5312], ["Ga", 0.9995, 0.8339, 0.5316], ["Ga", 0.9998, 0.3337, 0.531], ["N", 0.0, 0.5, 0.5181], ["N", 0.1667, 0.8333, 0.5181], ["N", 0.0, 0.0, 0.5181], ["N", 0.1667, 0.3333, 0.5181], ["N", 0.3333, 0.6667, 0.5181], ["N", 0.3333, 0.1667, 0.5181], ["N", 0.5, 0.5, 0.5181], ["N", 0.6667, 0.8333, 0.5181], ["N", 0.5, 0.0, 0.5181], ["N", 0.6667, 0.3333, 0.5181], ["N", 0.8333, 0.6667, 0.5181], ["N", 0.8333, 0.1667, 0.5181], ["Ga", 0.0, 0.5, 0.4772], ["Ga", 0.1667, 0.8333, 0.4772], ["Ga", 0.0, 0.0, 0.4772], ["Ga", 0.1667, 0.3333, 0.4772], ["Ga", 0.3333, 0.6667, 0.4772], ["Ga", 0.3333, 0.1667, 0.4772], ["Ga", 0.5, 0.5, 0.4772], ["Ga", 0.6667, 0.8333, 0.4772], ["Ga", 0.5, 0.0, 0.4772], ["Ga", 0.6667, 0.3333, 0.4772], ["Ga", 0.8333, 0.6667, 0.4772], ["Ga", 0.8333, 0.1667, 0.4772], ["N", 0.1667, 0.6667, 0.4639], ["N", 0.3333, 1.0, 0.4639], ["N", 0.1667, 0.1667, 0.4639], ["N", 0.3333, 0.5, 0.4639], ["N", 0.5, 0.8333, 0.4639], ["N", 0.5, 0.3333, 0.4639], ["N", 0.6667, 0.6667, 0.4639], ["N", 0.8333, 1.0, 0.4639], ["N", 0.6667, 0.1667, 0.4639], ["N", 0.8333, 0.5, 0.4639], ["N", 0.0, 0.8333, 0.4639], ["N", 1.0, 0.3333, 0.4639], ["Ga", 0.1667, 0.6667, 0.423], ["Ga", 0.3333, 1.0, 0.423], ["Ga", 0.1667, 0.1667, 0.423], ["Ga", 0.3333, 0.5, 0.423], ["Ga", 0.5, 0.8333, 0.423], ["Ga", 0.5, 0.3333, 0.423], ["Ga", 0.6667, 0.6667, 0.423], ["Ga", 0.8333, 1.0, 0.423], ["Ga", 0.6667, 0.1667, 0.423], ["Ga", 0.8333, 0.5, 0.423], ["Ga", 0.0, 0.8333, 0.423], ["Ga", 1.0, 0.3333, 0.423], ["N", 0.0, 0.5, 0.4097], ["N", 0.1667, 0.8333, 0.4097], ["N", 0.0, 0.0, 0.4097], ["N", 0.1667, 0.3333, 0.4097], ["N", 0.3333, 0.6667, 0.4097], ["N", 0.3333, 0.1667, 0.4097], ["N", 0.5, 0.5, 0.4097], ["N", 0.6667, 0.8333, 0.4097], ["N", 0.5, 0.0, 0.4097], ["N", 0.6667, 0.3333, 0.4097], ["N", 0.8333, 0.6667, 0.4097], ["N", 0.8333, 0.1667, 0.4097], ["Ga", 0.0, 0.5, 0.3688], ["Ga", 0.1667, 0.8333, 0.3688], ["Ga", 0.0, 0.0, 0.3688], ["Ga", 0.1667, 0.3333, 0.3688], ["Ga", 0.3333, 0.6667, 0.3688], ["Ga", 0.3333, 0.1667, 0.3688], ["Ga", 0.5, 0.5, 0.3688], ["Ga", 0.6667, 0.8333, 0.3688], ["Ga", 0.5, 0.0, 0.3688], ["Ga", 0.6667, 0.3333, 0.3688], ["Ga", 0.8333, 0.6667, 0.3688], ["Ga", 0.8333, 0.1667, 0.3688], ["N", 0.1667, 0.6667, 0.3554], ["N", 0.3333, 1.0, 0.3554], ["N", 0.1667, 0.1667, 0.3554], ["N", 0.3333, 0.5, 0.3554], ["N", 0.5, 0.8333, 0.3554], ["N", 0.5, 0.3333, 0.3554], ["N", 0.6667, 0.6667, 0.3554], ["N", 0.8333, 1.0, 0.3554], ["N", 0.6667, 0.1667, 0.3554], ["N", 0.8333, 0.5, 0.3554], ["N", 0.0, 0.8333, 0.3554], ["N", 1.0, 0.3333, 0.3554], ["H", 0.3333, 1.0, 0.3342], ["H", 0.1667, 0.1667, 0.3342], ["H", 0.3333, 0.5, 0.3342], ["H", 0.5, 0.8333, 0.3342], ["H", 0.6667, 0.6667, 0.3342], ["H", 0.6667, 0.1667, 0.3342], ["H", 0.8333, 0.5, 0.3342], ["H", 0.0, 0.8333, 0.3342], ["H", 1.0, 0.3333, 0.3342], ["Ga", 0.0015, 0.4942, 0.9959], ["Ga", 0.1612, 0.8267, 0.0016], ["Ga", 0.0002, 0.0028, 0.9999], ["Ga", 0.1659, 0.3322, 0.0012], ["Ga", 0.3317, 0.6634, 0.0066], ["Ga", 0.3314, 0.1543, 0.0011], ["Ga", 0.5019, 0.4905, 0.998], ["Ga", 0.6664, 0.8218, 0.9994], ["Ga", 0.5025, 0.9896, 0.9988], ["Ga", 0.6721, 0.3275, 0.0052], ["Ga", 0.8337, 0.6643, 0.9976], ["Ga", 0.8275, 0.1617, 0.997], ["N", 0.1631, 0.66, 0.0139], ["N", 0.3343, 0.9897, 0.0137], ["N", 0.171, 0.1681, 0.0139], ["N", 0.337, 0.497, 0.0126], ["N", 0.5019, 0.8266, 0.014], ["N", 0.5005, 0.3251, 0.0131], ["N", 0.6644, 0.6544, 0.0134], ["N", 0.8285, 0.9966, 0.013], ["N", 0.662, 0.157, 0.0142], ["N", 0.8374, 0.498, 0.0124], ["N", 0.9987, 0.8327, 0.0138], ["N", 0.9983, 0.3289, 0.0126], ["Ga", 0.1643, 0.6655, 0.0548], ["Ga", 0.3339, 0.9985, 0.0542], ["Ga", 0.1664, 0.1662, 0.0544], ["Ga", 0.3342, 0.4982, 0.0547], ["Ga", 0.5023, 0.8345, 0.0548], ["Ga", 0.4995, 0.3327, 0.0545], ["Ga", 0.667, 0.6653, 0.0537], ["Ga", 0.8327, 0.0003, 0.0535], ["Ga", 0.6664, 0.1642, 0.0547], ["Ga", 0.8356, 0.502, 0.0538], ["Ga", 0.9991, 0.8335, 0.0541], ["Ga", 0.9987, 0.3327, 0.0534], ["N", 0.0, 0.5, 0.0676], ["N", 0.1667, 0.8333, 0.0676], ["N", 0.0, 0.0, 0.0676], ["N", 0.1667, 0.3333, 0.0676], ["N", 0.3333, 0.6667, 0.0676], ["N", 0.3333, 0.1667, 0.0676], ["N", 0.5, 0.5, 0.0676], ["N", 0.6667, 0.8333, 0.0676], ["N", 0.5, 0.0, 0.0676], ["N", 0.6667, 0.3333, 0.0676], ["N", 0.8333, 0.6667, 0.0676], ["N", 0.8333, 0.1667, 0.0676], ["Ga", 0.0, 0.5, 0.1084], ["Ga", 0.1667, 0.8333, 0.1084], ["Ga", 0.0, 0.0, 0.1084], ["Ga", 0.1667, 0.3333, 0.1084], ["Ga", 0.3333, 0.6667, 0.1084], ["Ga", 0.3333, 0.1667, 0.1084], ["Ga", 0.5, 0.5, 0.1084], ["Ga", 0.6667, 0.8333, 0.1084], ["Ga", 0.5, 0.0, 0.1084], ["Ga", 0.6667, 0.3333, 0.1084], ["Ga", 0.8333, 0.6667, 0.1084], ["Ga", 0.8333, 0.1667, 0.1084], ["N", 0.1667, 0.6667, 0.1218], ["N", 0.3333, 1.0, 0.1218], ["N", 0.1667, 0.1667, 0.1218], ["N", 0.3333, 0.5, 0.1218], ["N", 0.5, 0.8333, 0.1218], ["N", 0.5, 0.3333, 0.1218], ["N", 0.6667, 0.6667, 0.1218], ["N", 0.8333, 1.0, 0.1218], ["N", 0.6667, 0.1667, 0.1218], ["N", 0.8333, 0.5, 0.1218], ["N", 0.0, 0.8333, 0.1218], ["N", 1.0, 0.3333, 0.1218], ["Ga", 0.1667, 0.6667, 0.1626], ["Ga", 0.3333, 1.0, 0.1626], ["Ga", 0.1667, 0.1667, 0.1626], ["Ga", 0.3333, 0.5, 0.1626], ["Ga", 0.5, 0.8333, 0.1626], ["Ga", 0.5, 0.3333, 0.1626], ["Ga", 0.6667, 0.6667, 0.1626], ["Ga", 0.8333, 1.0, 0.1626], ["Ga", 0.6667, 0.1667, 0.1626], ["Ga", 0.8333, 0.5, 0.1626], ["Ga", 0.0, 0.8333, 0.1626], ["Ga", 1.0, 0.3333, 0.1626], ["N", 0.0, 0.5, 0.176], ["N", 0.1667, 0.8333, 0.176], ["N", 0.0, 0.0, 0.176], ["N", 0.1667, 0.3333, 0.176], ["N", 0.3333, 0.6667, 0.176], ["N", 0.3333, 0.1667, 0.176], ["N", 0.5, 0.5, 0.176], ["N", 0.6667, 0.8333, 0.176], ["N", 0.5, 0.0, 0.176], ["N", 0.6667, 0.3333, 0.176], ["N", 0.8333, 0.6667, 0.176], ["N", 0.8333, 0.1667, 0.176], ["Ga", 0.0, 0.5, 0.2168], ["Ga", 0.1667, 0.8333, 0.2168], ["Ga", 0.0, 0.0, 0.2168], ["Ga", 0.1667, 0.3333, 0.2168], ["Ga", 0.3333, 0.6667, 0.2168], ["Ga", 0.3333, 0.1667, 0.2168], ["Ga", 0.5, 0.5, 0.2168], ["Ga", 0.6667, 0.8333, 0.2168], ["Ga", 0.5, 0.0, 0.2168], ["Ga", 0.6667, 0.3333, 0.2168], ["Ga", 0.8333, 0.6667, 0.2168], ["Ga", 0.8333, 0.1667, 0.2168], ["N", 0.1667, 0.6667, 0.2302], ["N", 0.3333, 1.0, 0.2302], ["N", 0.1667, 0.1667, 0.2302], ["N", 0.3333, 0.5, 0.2302], ["N", 0.5, 0.8333, 0.2302], ["N", 0.5, 0.3333, 0.2302], ["N", 0.6667, 0.6667, 0.2302], ["N", 0.8333, 1.0, 0.2302], ["N", 0.6667, 0.1667, 0.2302], ["N", 0.8333, 0.5, 0.2302], ["N", 0.0, 0.8333, 0.2302], ["N", 1.0, 0.3333, 0.2302], ["H", 0.3333, 1.0, 0.2515], ["H", 0.1667, 0.1667, 0.2515], ["H", 0.3333, 0.5, 0.2515], ["H", 0.5, 0.8333, 0.2515], ["H", 0.6667, 0.6667, 0.2515], ["H", 0.6667, 0.1667, 0.2515], ["H", 0.8333, 0.5, 0.2515], ["H", 0.0, 0.8333, 0.2515], ["H", 1.0, 0.3333, 0.2515], ["N", 0.5101, 0.9165, 0.7314], ["N", 0.6674, 0.7959, 0.9606], ["N", 0.9953, 0.4979, 0.6261], ["N", 0.0057, 0.1989, 0.6785], ["Al", 0.8217, 0.3132, 0.8525], ["Al", 0.1912, 0.8143, 0.8918], ["Al", 0.6972, 0.4763, 0.8073], ["N", 0.2335, 0.1786, 0.7712], ["Al", 0.6063, 0.9921, 0.8762], ["Al", 0.0168, 0.724, 0.6459], ["Si", 0.6822, 0.2571, 0.6906], ["Al", 0.8561, 0.0328, 0.9073], ["N", 0.8274, 0.8583, 0.9129], ["O", 0.3266, 0.9431, 0.9142], ["N", 0.9845, 0.8994, 0.7692], ["Al", 0.1586, 0.0407, 0.6413], ["N", 0.0002, 0.0845, 0.8761], ["O", 0.9865, 0.3756, 0.8343], ["Al", 0.7674, 0.74, 0.839], ["O", 0.2183, 0.3852, 0.7271], ["N", 0.4089, 0.1131, 0.8153], ["O", 0.1789, 0.8096, 0.6234], ["Al", 0.1757, 0.343, 0.6919], ["Al", 0.3251, 0.7445, 0.8453], ["Al", 0.6592, 0.6813, 0.6936], ["Al", 0.1044, 0.5526, 0.7423], ["O", 0.1184, 0.908, 0.718], ["Al", 0.671, 0.0327, 0.6419], ["O", 0.173, 0.3411, 0.9609], ["N", 0.6936, 0.3118, 0.7242], ["Al", 0.8313, 0.8507, 0.6404], ["N", 0.7169, 0.6086, 0.754], ["N", 0.4968, 0.9666, 0.9587], ["Si", 0.1204, 0.245, 0.8936], ["O", 0.3416, 0.6776, 0.6282], ["Al", 0.3174, 0.3604, 0.7513], ["O", 0.773, 0.1325, 0.8571], ["Si", 0.4719, 0.3486, 0.6906], ["O", 0.5048, 0.5188, 0.6287], ["N", 0.691, 0.8691, 0.7689], ["Al", 0.8408, 0.8898, 0.7465], ["N", 0.9011, 0.7463, 0.8621], ["Al", 0.4525, 0.5387, 0.821], ["N", 0.1048, 0.4858, 0.7801], ["Al", 0.1742, 0.8195, 0.6939], ["O", 0.5216, 0.087, 0.869], ["N", 0.2457, 0.6994, 0.7235], ["N", 0.3073, 0.9451, 0.7614], ["O", 0.1666, 0.8166, 0.9625], ["N", 0.8313, 0.1937, 0.6265], ["Al", 0.4741, 0.669, 0.8851], ["N", 0.5007, 0.0189, 0.6274], ["Al", 0.9665, 0.6053, 0.8737], ["O", 0.3742, 0.7665, 0.7763], ["O", 0.6424, 0.5971, 0.8179], ["Al", 0.8593, 0.8578, 0.9501], ["O", 0.4701, 0.3721, 0.7255], ["N", 0.6731, 0.006, 0.9126], ["Al", 0.6289, 0.4096, 0.7448], ["Al", 0.628, 0.6239, 0.9398], ["N", 0.8268, 0.3722, 0.6716], ["N", 0.3481, 0.8451, 0.6772], ["N", 0.8092, 0.2081, 0.9602], ["N", 0.8813, 0.5899, 0.8031], ["N", 0.4154, 0.5277, 0.7757], ["N", 0.7636, 0.8967, 0.8336], ["Al", 0.5077, 0.687, 0.6417], ["Al", 0.6561, 0.2292, 0.7914], ["N", 0.4892, 0.4528, 0.9575], ["N", 0.6628, 0.8549, 0.629], ["Al", 0.8532, 0.7213, 0.9007], ["O", 0.6869, 0.5587, 0.9093], ["N", 0.4741, 0.814, 0.8686], ["N", 0.3264, 0.3315, 0.6763], ["Al", 0.6488, 0.1268, 0.9386], ["Al", 0.6519, 0.388, 0.896], ["O", 0.9859, 0.4125, 0.7209], ["N", 0.1031, 0.9032, 0.6659], ["N", 0.9412, 0.1297, 0.8055], ["Al", 0.337, 0.4486, 0.937], ["O", 0.1012, 0.9955, 0.8251], ["Al", 0.1689, 0.1597, 0.9494], ["Al", 0.4988, 0.1852, 0.6399], ["Al", 0.8332, 0.2953, 0.741], ["Al", 0.323, 0.6682, 0.6916], ["Al", 0.9072, 0.7022, 0.7705], ["N", 0.5772, 0.3414, 0.7812], ["N", 0.7045, 0.7043, 0.7308], ["Al", 0.2928, 0.5918, 0.7886], ["O", 0.9892, 0.2368, 0.9143], ["N", 0.4757, 0.2895, 0.8741], ["Al", 0.8595, 0.0986, 0.7024], ["N", 0.5207, 0.2295, 0.6781], ["N", 0.9928, 0.0228, 0.6266], ["N", 0.6107, 0.0432, 0.7871], ["Al", 0.4641, 0.2823, 0.9448], ["Al", 0.0004, 0.482, 0.6869], ["Al", 0.5107, 0.9652, 0.696], ["N", 0.567, 0.2343, 0.9227], ["N", 0.0016, 0.0259, 0.961], ["Al", 0.0591, 0.0589, 0.7938], ["Al", 0.0068, 0.6644, 0.9456], ["N", 0.6741, 0.3504, 0.6258], ["Si", 0.9555, 0.5171, 0.7828], ["Al", 0.9863, 0.9126, 0.6937], ["N", 0.1706, 0.347, 0.6254], ["N", 0.6796, 0.0872, 0.6809], ["Al", 0.5638, 0.8484, 0.9383], ["N", 0.8161, 0.4283, 0.8777], ["Al", 0.7423, 0.9736, 0.8016], ["Si", 0.3468, 0.8291, 0.7469], ["Al", 0.5192, 0.207, 0.8453], ["Al", 0.982, 0.3109, 0.7982], ["Al", 0.4075, 0.9575, 0.7937], ["Si", 0.6496, 0.9926, 0.7537], ["N", 0.3125, 0.5886, 0.8262], ["N", 0.2513, 0.2656, 0.9171], ["N", 0.8104, 0.8199, 0.6772], ["N", 0.1776, 0.5069, 0.6762], ["Al", 0.1711, 0.9839, 0.7526], ["O", 0.2982, 0.852, 0.822], ["Al", 0.5883, 0.6697, 0.7629], ["Al", 0.2509, 0.9771, 0.8333], ["N", 0.1546, 0.6501, 0.8661], ["Al", 0.9968, 0.1894, 0.6408], ["N", 0.839, 0.6817, 0.6288], ["N", 0.9934, 0.6189, 0.754], ["O", 0.4936, 0.5586, 0.8612], ["O", 0.4935, 0.6807, 0.6797], ["Al", 0.0418, 0.9443, 0.8629], ["N", 0.8418, 0.3322, 0.7797], ["O", 0.3818, 0.3535, 0.8243], ["N", 0.0152, 0.7081, 0.9081], ["Al", 0.8927, 0.0768, 0.8448], ["O", 0.6865, 0.3062, 0.8275], ["N", 0.2079, 0.3751, 0.8705], ["N", 0.7951, 0.1159, 0.7373], ["N", 0.3323, 0.18, 0.6265], ["Al", 0.3754, 0.3722, 0.8631], ["N", 0.2198, 0.9721, 0.8709], ["O", 0.0358, 0.6559, 0.6792], ["Al", 0.6801, 0.5158, 0.6422], ["Al", 0.33, 0.3449, 0.6389], ["O", 0.9314, 0.9971, 0.7181], ["N", 0.0237, 0.5108, 0.9565], ["Al", 0.1572, 0.4863, 0.8511], ["Al", 0.1633, 0.5041, 0.6382], ["O", 0.6165, 0.5072, 0.6786], ["Al", 0.3262, 0.9617, 0.9505], ["Al", 0.4015, 0.1041, 0.8927], ["Si", 0.8353, 0.3539, 0.6368], ["N", 0.4587, 0.6382, 0.9228], ["Al", 0.3892, 0.2458, 0.796], ["Al", 0.3433, 0.8513, 0.639], ["N", 0.3187, 0.129, 0.9612], ["Al", 0.9808, 0.3334, 0.946], ["N", 0.8503, 0.685, 0.9584]]}, "definitions": "The barrier for holes is the channel's valence edge less the insulator's, and that for electrons is the insulator's conduction edge less the channel's. By our own rule, the glass's valence edge passes over one filled level for every 20 anions, which in oxides usually puts it 0.2 to 0.7 eV under the highest, and with nitrogen can put it further. Its conduction edge passes over up to as many empty levels that are spread over fewer than ten atoms.", "run_times": ["r²SCAN and HSE06 on the channel's crystal (4 atoms): 11 s on 16 vCPUs (Intel Xeon).", "melt, quench and vibrations of the glass with PET-MAD, 6 runs (131 atoms): 1,209 to 3,843 s each on 4 vCPUs (AMD EPYC, Intel Xeon).", "r²SCAN relaxation of the glass in the DFT code, 6 runs (131 atoms): 107 to 351 s each on 16 vCPUs (AMD EPYC, Intel Xeon).", "levels of the glass in the DFT code, once with HSE06 and twice with dielectric-dependent PBE0, 6 runs (131 atoms): 126 to 212 s each on 16 vCPUs (AMD EPYC, Intel Xeon).", "melt and quench of the insulator on the channel with PET-MAD, 10 runs (325 atoms): 1,555 to 1,961 s each on 16 vCPUs (AMD EPYC).", "r²SCAN relaxation of the stack in the DFT code, 10 runs (415 atoms): 449 to 1,311 s each on 16 vCPUs (Intel Xeon)."]}